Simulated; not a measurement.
{"conductor": "Cu (fcc)", "boundary": "Σ75 (7-51)[11-2] symmetric tilt boundary", "disorientation_deg": 23.1, "series": ["The resistance of grain boundaries in Cu (fcc): symmetric tilt about [11-2]", "The resistance of the Σ75 (7-51)[11-2] symmetric tilt boundary in cubic conductors"], "method": "Landauer transmission at zero bias between two semi-infinite perfect crystals, from plane-wave PAW DFT in our DFT code, in r²SCAN, PBEsol and LAK (the meta-GGA of Lebeda, Aschebrock and Kümmel), all on one structure. The junction's potential comes from a slab of 115 atoms, with about 15 Å or more of each crystal, k-points that span 38 Å or more, a Gaussian smearing of 0.1 eV and no search for lower electronic states. The program then solved that slab again with Fermi–Dirac occupations at 300 K, on k-points that it chose for an error of 1% in the resistance (576 inequivalent ones in r²SCAN, where the table of runs counts the first run's). Each crystal's potential comes from a bulk run of its own. The plane waves fade out smoothly around 450 eV in r²SCAN, 360 eV in PBEsol and 570 eV in LAK. The conductance per area, G, is averaged over the electrons' energies at 300 K, with the atoms at rest, and is summed over 2,691 inequivalent k-points in r²SCAN, which the program refined. With G₁ and G₂ the perfect crystals' ballistic conductances, the specific resistance is 1/G − (1/G₁ + 1/G₂)/2, a formula that takes the arriving electrons' directions to be randomised. 1 fΩ m² is 10⁻¹⁵ Ω m².", "structure_found_by": "The clean boundary is flat, ordered and at 0 K. 1,177 trials on interatomic potentials, ranked by the learned potential PET-MAD, proposed its forms. r²SCAN relaxed the best in a periodic bicrystal, whose boundaries are about 12 Å apart, and this is the lowest that ended soundly, or the simplest that ties with it. It was then set between two perfect crystals at r²SCAN's lattice, which were held at the offset of that bicrystal's grains, and r²SCAN relaxed the 18 Å between them again, in a slab with about 7 Å or more of each.", "tests": "On 15 ordered grain boundaries in 11 conductors, 25 Å of each crystal in the slab changed the resistance by at most 0.5%. Relaxing a region about 10 Å thicker around each of those boundaries changed its resistance by at most 2%. As a second code, SIESTA with TBtrans repeated 200 of our smaller ordered boundaries in PBEsol, on the same structures and by the same formula. Of those, 95 had a guest, and 183 were drawn at random. It gave no result on 2 more. Our DFT code's whole resistance differed from SIESTA's by a median 1.3%, and by at most 20%.", "lab_check": "This method missed its lab check. As a share of what measured polycrystals show for each boundary crossed, which is itself uncertain by up to twofold, the median resistance of clean coincidence boundaries was about 90% in Al, 20% in Cu and 20% in Ni. Against less certain measurements it was about 50% in Au and 80% in Mo. Aluminium's coherent twin resisted 9 times as much as in its one measurement, in each of two programs. Earlier studies by this method missed too, as real boundaries in bulk metals resisted more than the calculated ones.", "results": {"r²SCAN": {"specific_resistance_fOhm_m2": 0.0891, "conductance_per_fOhm_m2": 1.054, "perfect_crystal's_ballistic_conductance_per_fOhm_m2": 1.16, "percent_of_channels_reflected": 9.39, "program's_estimate_of_the_k_sum's_error_in_the_conductance_percent": 0.2}, "PBEsol": {"specific_resistance_fOhm_m2": 0.0888, "conductance_per_fOhm_m2": 1.055, "perfect_crystal's_ballistic_conductance_per_fOhm_m2": 1.16, "percent_of_channels_reflected": 9.37, "program's_estimate_of_the_k_sum's_error_in_the_conductance_percent": 0.2}, "LAK": {"specific_resistance_fOhm_m2": 0.0923, "conductance_per_fOhm_m2": 1.049, "perfect_crystal's_ballistic_conductance_per_fOhm_m2": 1.16, "percent_of_channels_reflected": 9.68, "program's_estimate_of_the_k_sum's_error_in_the_conductance_percent": 0.2}}, "range_across_methods_as_percent_of_their_mean": 3.9, "resistivity_that_one_such_boundary_across_a_line_every_10_nm_would_add_uOhm_cm": {"r²SCAN": 0.891, "PBEsol": 0.888, "LAK": 0.923}, "the_boundary": {"about": "In r²SCAN, for the clean boundary in the periodic bicrystal. A bond joins atoms within 3.05 Å. An atom is disturbed if its neighbours lie, as a root mean square, over a tenth of the shortest bond from their places in either grain.", "lattice_constants_A": [3.576, 3.576, 3.576], "energy_J_m2": 0.715, "excess_volume_A3_per_A2": 0.24, "repeat's_area_A2": 27.7, "the_boundary's_plane_is": "no mirror or glide plane", "disturbed_atoms_per_nm2": 50.6, "net_bonds_missing_per_nm2": 3.6, "shortest_distances_A": {"bicrystal": {"Cu–Cu": 2.36}, "bulk": {"Cu–Cu": 2.53}}}, "its_electrons": {"method": "r²SCAN", "percent_reflected_at_0.15_eV_below_the_Fermi_level_at_it_and_0.15_eV_above": [7.9, 9.4, 11], "least_and_most_Bader_charge_e": {"between_the_crystals": {"Cu": [-0.03, 0.03]}, "in_the_lower_crystal": {"Cu": 0.0}}}, "structure": {"repeat_in_the_plane_A": [[4.3793, 0.0, 0.0], [-2.1896, 6.3209, 0.0]], "lower_crystal": {"fills_the_heights_below_A": 3.243, "vectors_A": [[-4.3793, 0.0, 0.0], [-2.1896, -6.3209, 0.0], [1.4598, 2.0227, 0.4129]], "atoms_A": [["Cu", 1.824, 4.251, 5.927]]}, "atoms_between_A": [["Cu", 1.822, 4.764, 3.436], ["Cu", 1.09, 0.458, 3.878], ["Cu", 2.567, 2.48, 4.274], ["Cu", -0.363, 4.517, 4.667], ["Cu", 3.273, 0.208, 5.134], ["Cu", 0.387, 2.227, 5.509], ["Cu", 1.836, 4.273, 5.884], ["Cu", -1.119, 6.276, 6.405], ["Cu", 2.586, 1.976, 6.753], ["Cu", -0.329, 4.032, 7.094], ["Cu", 1.047, 6.039, 7.693], ["Cu", 0.405, 1.739, 7.994], ["Cu", 1.906, 3.807, 8.285], ["Cu", -1.181, 5.831, 9.022], ["Cu", 2.605, 1.544, 9.259], ["Cu", -0.215, 3.622, 9.471], ["Cu", 0.959, 5.687, 10.383], ["Cu", 0.427, 1.414, 10.529], ["Cu", 2.048, 3.519, 10.655], ["Cu", -1.265, 5.624, 11.779], ["Cu", 2.626, 1.354, 11.812], ["Cu", -0.098, 3.489, 11.841], ["Cu", 2.081, 3.493, 13.024], ["Cu", 0.435, 1.369, 13.093], ["Cu", 0.933, 5.638, 13.171], ["Cu", -0.169, 3.547, 14.211], ["Cu", 2.613, 1.455, 14.373], ["Cu", -1.212, 5.733, 14.555], ["Cu", 1.947, 3.683, 15.394], ["Cu", 0.411, 1.611, 15.64], ["Cu", 1.026, 5.904, 15.907], ["Cu", -0.304, 3.888, 16.582], ["Cu", 2.592, 1.825, 16.897], ["Cu", -1.131, 6.125, 17.216], ["Cu", 1.85, 4.121, 17.778], ["Cu", 0.394, 2.069, 18.138], ["Cu", 3.267, 0.048, 18.498], ["Cu", -0.356, 4.362, 18.993], ["Cu", 2.574, 2.322, 19.378], ["Cu", 1.087, 0.299, 19.76], ["Cu", 1.827, 4.607, 20.214], ["Cu", 0.375, 2.571, 20.618], ["Cu", 3.28, 0.551, 21.015]], "upper_crystal": {"fills_the_heights_above_A": 21.233, "vectors_A": [[4.3793, 0.0, 0.0], [2.1896, 6.3209, 0.0], [-1.4598, -2.0227, 0.4129]], "atoms_A": [["Cu", 0.366, 2.069, 18.137]]}}, "run_times": ["r²SCAN relaxation between two leads, in our DFT code (77 atoms): 12 s on one H200.", "r²SCAN transmission in our DFT code (115 atoms): 1,129 s on one H200.", "PBEsol transmission in our DFT code (115 atoms): 446 s on one H200.", "LAK transmission in our DFT code (115 atoms): 1,659 s on one H200."]}